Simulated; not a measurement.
{"fragment": "HCO", "formula": "CHO", "face": "Mo(111)", "about": "Part of a network of reactions for the thermal atomic layer deposition of Mo on itself. The slab was cut from the crystal at rev-vdW-DF2's lattice (a = 3.149 Å), and is 9.7 Å thick, with its lowest 50% of atoms held. In rev-vdW-DF2 its surface energy is 8% above that of the lowest face that was tried, (110). In rev-vdW-DF2's tests of this slab with Cl, CO and an adatom, a finer k-mesh than the energies' moved an energy of adsorption by up to 0.03 eV (1.5%), a wider cell (where the site was the same) by 0.010 eV (0.6%), and more held layers by 0.06 eV (3.7%), where the percentages are of those energies' mean size.", "method": "Plane-wave PAW DFT. rev-vdW-DF2 made the structures and vibrations, from starts that learned potentials proposed, and r²SCAN+rVV10, optB88-vdW and RPBE are single points on those structures. optB88-vdW is close kin to rev-vdW-DF2, so their agreement shows little, and RPBE has no dispersion, so it binds large fragments too weakly. A star marks what is adsorbed. Each fragment is alone in its cell on a clean face, where a film that grows is crowded and rough. Energies are electronic, with no zero-point energy unless they say so. The slab is Mo84, with its lowest 42 atoms held, in a cell of 1.20 nm² by 25 Å, with a dipole correction. Its k-mesh is 2×2 shifted for structures and 3×3 shifted for energies, which are extrapolated from a Gaussian smearing of 0.2 eV. Each energy had a search for lower electronic states. rev-vdW-DF2's also tested for a magnet, and the other methods have spin only where it found one. Free molecules and solids were relaxed in rev-vdW-DF2 too, in cells and meshes of their own, and each method has one cutoff for them and the slab. Atoms count as bonded within 1.22 times the sum of their covalent radii plus 0.1 Å, and hollows of different stacking aren't told apart. Wavenumbers are with the slab held still, so by the reduced mass the stretch of a bond to one of its atoms is too low, by up to about half where that atom is much the lighter.", "search": "The learned potential PET-MAD relaxed 40 starts, which were made by docking it at random sites. It then tried 16 changes to the lowest. Another learned potential relaxed 96 more starts. DFT relaxed 5 of the proposed structures.", "known_errors": ["Against 9 binding energies of H, O and small molecules on Ru, Rh and Ir, derived from measurements, the mean absolute error was 0.33 eV (29% of the mean size) in rev-vdW-DF2, 0.49 (43%) in r²SCAN+rVV10, 0.33 (29%) in optB88-vdW and 0.29 (25%) in RPBE. In rev-vdW-DF2, all of them were too strong. RPBE's error is mostly that of NH₃ and two alkanes, which it binds too weakly or not at all. In rev-vdW-DF2, 7 differences between them of over 0.2 eV (0.61 on average) were 25% off, and 100% had the right sign. So rev-vdW-DF2 missed our pass mark (0.2 eV and 25%, with differences under 50% off and 85% right in sign). Trends between faces are barely tested. No measured case had a halogen, a precursor or a large ligand, or was on Mo or a compound.", "A random 75 early fragments were searched again, about three times as hard and from another seed. In rev-vdW-DF2 that found a state over 0.1 eV lower (3% of a mean formation energy) in 6 of them, by at most 0.8 eV. The larger ones among them had had about 50 to 65 starts on PET-MAD, where later ones have 112."], "first_starts_that_became_something_else_on_PET-MAD": {"CO* + H*": 3}, "formation_energy_eV": {"reaction": "CH4(g) + H2O(g) → HCO* + 2.5 H2(g)", "rev-vdW-DF2": 0.75, "r²SCAN+rVV10": 0.83, "optB88-vdW": 0.73, "RPBE": 1.39, "range": "0.66 eV, 71% of their mean size (0.10 eV without RPBE)", "signs": "agree"}, "in_rev-vdW-DF2": {"bonded": "C to 3 Mo; H to 1 Mo; O to 1 Mo", "bonds_to_the_slab_Å": {"C1–Mo(s)": [2.1, 2.37, 2.42], "H2–Mo(s)": [1.98], "O3–Mo(s)": [2.07]}, "own_bonds_Å": {"C1–H2": 1.19, "C1–O3": 1.31}, "bader_charge_e": -0.99, "bader_charges_e": {"C1": 0.16, "H2": -0.07, "O3": -1.08}, "work_function_eV": {"clean": 4.27, "with_it": 4.42}, "d_band_centre_of_the_bonded_atoms_when_clean_eV": -0.13, "largest_move_of_a_slab_atom_Å": 0.15, "wavenumbers_cm-1": "117 216 245 377 482 584 1178 1480 2050", "poses_and_their_eV_above_it_on_the_structures_mesh": [["C to 3 Mo; H to 1 Mo; O to 1 Mo", 0.0], ["C to 2 Mo; O to 2 Mo", 0.06], ["C to 2 Mo; O to 2 Mo", 0.09], ["C to 4 Mo; O to 2 Mo", 0.15], ["C to 2 Mo; O to 1 Mo", 0.16]], "structure_Å": "C1 0.00 0.00 1.02; H2 0.52 1.00 1.40; O3 -1.02 -0.24 1.81; Mo(s) 0.39 -1.13 -0.71; Mo(s) -2.19 -0.51 0.13; Mo(s) 1.98 0.88 0.07"}, "run_times": ["a search for a fragment's poses with the learned potential PET-MAD (87 atoms): 134 s on 16 vCPUs (AMD EPYC).", "relaxations with a learned potential, and not DFT (87 atoms): 8 s on one shared H100.", "rev-vdW-DF2 relaxation of a slab, 6 runs (84 to 87 atoms): 71 to 446 s each on 16 vCPUs (AMD EPYC, Intel Xeon).", "rev-vdW-DF2 single point on a slab, with a search for lower electronic states, 4 runs (84 to 87 atoms): 55 to 929 s each on 16 vCPUs (AMD EPYC, Intel Xeon).", "r²SCAN+rVV10 single point on a slab, with a search for lower electronic states, 2 runs (84 to 87 atoms): 183 to 213 s each on 16 vCPUs (AMD EPYC).", "optB88-vdW single point on a slab, with a search for lower electronic states, 2 runs (84 to 87 atoms): 81 to 88 s each on 16 vCPUs (AMD EPYC, Intel Xeon).", "RPBE single point on a slab, with a search for lower electronic states, 2 runs (84 to 87 atoms): 129 to 168 s each on 16 vCPUs (Intel Xeon).", "rev-vdW-DF2 force constants of an adsorbate by finite differences in the DFT code (87 atoms): 464 s on 16 vCPUs (AMD EPYC)."]}